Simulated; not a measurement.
{"formula": "Li3SrMnN3", "space_group": "R-3", "property": "magnetocrystalline anisotropy and orbital moments", "method": {"name": "r²SCAN with spin–orbit coupling, in the projected form, by second variation", "program": "dft", "known_error": "Our tests hardly cover such a crystal, and so don't give its error. r²SCAN has no unique form for spins that can tilt. On 60 random magnets with small cells, in the DFT code but with older PAW data and coarser k-meshes, the spin–orbit part in its multicollinear form, which we trust less, differed from the projected form's by a median of 21%, and had the other sign for 6. In the projected form, second variation came within 10% of self-consistent runs for 56 of the 58 of those that had both."}, "notes": ["The anisotropy is for 0 K, and includes the dipolar energy. We haven't tested the orbital moments against measurements.", "The remaining notes are on the crystal's structure and ground state.", "r²SCAN can choose the wrong magnetic order, or give one to a crystal that really has none."], "caution": "Some of these results are doubtful; see the notes after them.", "structure": {"cell": {"a": 5.822, "c": 18.981}, "sites": [["Li", "18f", 0.0256, 0.3933, 0.3691], ["Sr", "6c", 0, 0, 0.1625], ["Mn", "6c", 0, 0, 0.4335], ["N", "18f", 0.0052, 0.2945, 0.5903]], "relaxed_in": "r²SCAN", "starting_structure": "a measured one from the Crystallography Open Database"}, "values": {"anisotropy_constant_MJ_per_m3": 0.094, "anisotropy_energy_meV_per_magnetic_atom": 0.055, "easy_axis": "c", "direction_is_clear_of_the_known_error": null, "orbital_moments_μB": {"spins along c": {"Mn": -0.01}, "spins along a": {"Mn": -0.009}}}, "ground_state": {"method": "r²SCAN", "program": "dft", "energy_above_hull_meV_per_atom": 0, "magnetic_order": "antiferromagnetic"}, "notes_on_the_results": {"notes": ["In the calculated order, spins are opposed in all of the Mn–Mn pairs at 2.52 Å. The real crystal's pattern can be another.", "These values may be far off, even in sign, since it is an insulator whose Mn has 2 of one spin's d orbitals, and none of the other's, over 80% full.", "Spin–orbit coupling is added to the collinear state by second variation. In r²SCAN the spin moments within atomic spheres are Mn ±1.69 μB. Without spin–orbit coupling, and on a rough k-mesh, the gap is about 1.4 eV.", "The easy axis comes out as c. Spins at right angles to it, along a, cost 0.055 meV per magnetic atom more, so K = 0.094 MJ/m³, to within about 0.008 from the k-points and their smearing. In our tests on insulators semilocal functionals have missed by as much as this K, so which direction is easiest is in some doubt.", "In meV per magnetic atom, the energy along a less that along c is made of +0.083 from spin–orbit coupling in second variation and −0.029 from the dipolar fields between the atoms (without a sample's shape). Half the change in each element's spin–orbit energy is Li +0.000, Sr −0.017, Mn +0.096, N +0.004. That splits what two elements cause together equally between them, and would add up to the first part if second order were exact.", "Orbital moments are means over a site's atoms, projected on orthogonalised (Löwdin) atomic orbitals, in second variation, and positive where parallel to the atom's spin.", "The dipolar part is summed over the spin density of the run without spin–orbit coupling. It leaves out each atom's field on itself, taking an atom to be all the points that lie nearest to it. With touching spheres as the atoms, it would be −0.016 meV per magnetic atom, in place of −0.029.", "In its projected form, r²SCAN sees the spin density only along the direction that is being tested, so a tilt of the spins away from that direction has no exchange field.", "The finest k-mesh has 512 points, with a smearing of 0.05 eV. The directions are compared by their free energies at that smearing. The PAW data and the cutoff, of 561 eV, are the defaults of the DFT code.", "The remaining notes are on the crystal's structure and ground state.", "Without a U, the gap in r²SCAN of a compound with moments on an open d shell can be several times too narrow."]}, "run_times": {"this_property": ["r²SCAN single point (16 atoms, 4×4×4 k-mesh, spin-polarised): 14 s on 4 vCPUs (Intel Xeon).", "NumPy and SciPy, dipolar sum over the spin density: 8 s on 4 vCPUs (Intel Xeon).", "r²SCAN single point with force-theorem magnetic anisotropy, continued from the converged state (16 atoms, 4×4×4 k-mesh, 8×8×8 k-mesh for the non-self-consistent bands, spin-polarised): 1.8 min on 4 vCPUs (Intel Xeon).", "Together these used 8.5 vCPU-minutes."]}}